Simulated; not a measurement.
{"material": "amorphous P₀.₆Ti₀.₄O₂.₃ on GaN", "family": "amorphous insulators on GaN and silicon carbide", "design": {"channel": "GaN", "host": "P", "guest": "Ti", "share": 0.4, "nitrogen": 0}, "what": "one periodic stack of amorphous P₀.₆Ti₀.₄O₂.₃ and GaN(0001), with two interfaces", "formula": "Ga120Ti13H18N120O85P20", "method": "Quenched from the melt with the learned potential PET-MAD, and partly relaxed in r²SCAN with the channel's inner planes held. The barriers use this stack's line-up, HSE06 edges for the channel, and dielectric-dependent PBE0 edges for the vibrating glass. The channel is two mirrored halves, whose backs are capped with hydrogen and face each other across a gap.", "check_against_measurements": {"summary": "Barriers for holes were compared with 18 photoemission values from three groups, mostly of simple oxides on GaN. A change of insulator within one group's values was 0.63 eV off, against 1.03 eV for predicting no change, but among the metal oxides alone it was hardly better than predicting no change. Barriers for electrons failed the same check (1.6 eV off, no better than no change), and oxynitrides, the interface's own dipole and the other properties are unchecked.", "properties": {"barrier for holes": {"bar": "missed, with an error in a change of 0.63 eV, where 0.5 was allowed and predicting no change gives 1.03", "least_change_taken_as_resolved": "0.65 eV"}}, "failed": {"barrier for electrons": "an error in a change of 1.63 eV, against a bar of 0.50 and 1.60 for predicting no change"}}, "known_limit": "Against 12 measured cases on GaN and SiC, ten of this method's conduction edges were within about 0.8 eV, as often high as low. MgO's was about 3 eV too low, and that of an oxide of Al and Ti 1.5 eV too high. So a change in the barrier for electrons between insulators was no better than predicting none.", "caveats": ["By our own rule, a cell is partly crystallised if its cations' strongest Bragg peak is over half a perfect crystal's. Glassy ones have 0.15 to 0.4 of it, and some lie between.", "The hybrid's gaps of these glasses can miss those of real films by about 2 eV either way. Silica's is 9.9 eV against a measured 8.9 (Afanas'ev and Stesmans, 2000), and MgO's barriers on GaN are 2.3 eV for holes and 0.1 for electrons, against a measured 1.2 and 2.8 (Supardan and colleagues, 2019)."], "quench_ps": 13.8, "partly_crystallised": false, "strongest_bragg_peak_of_the_cations": 0.233, "barriers_ev": {"electrons": 1.889, "holes": 1.264}, "r2scan_gap_at_one_k_point_ev": 2.041, "largest_force_left_ev_angstrom": 0.115, "structure_from_learned_potential": {"lattice_angstrom": [[9.567, 5.524, 0.0], [-9.567, 5.524, 0.0], [0.0, 0.0, 47.288]], "sites_fractional": [["Ga", 0.9993, 0.5001, 0.5937], ["Ga", 0.1661, 0.8336, 0.5905], ["Ga", 0.0044, 0.0108, 0.5924], ["Ga", 0.1723, 0.3323, 0.594], ["Ga", 0.3378, 0.6642, 0.5938], ["Ga", 0.3347, 0.1646, 0.5912], ["Ga", 0.5023, 0.4994, 0.5908], ["Ga", 0.6698, 0.8381, 0.5949], ["Ga", 0.4956, 0.0015, 0.5937], ["Ga", 0.6686, 0.3356, 0.5934], ["Ga", 0.835, 0.669, 0.5933], ["Ga", 0.8291, 0.1627, 0.5934], ["N", 0.1689, 0.6642, 0.5807], ["N", 0.3331, 0.9985, 0.5773], ["N", 0.1733, 0.1716, 0.5783], ["N", 0.3333, 0.4985, 0.5785], ["N", 0.5016, 0.8357, 0.5813], ["N", 0.5019, 0.3324, 0.5791], ["N", 0.6683, 0.6714, 0.5804], ["N", 0.8322, 1.0, 0.5791], ["N", 0.6641, 0.1672, 0.5799], ["N", 0.8362, 0.5024, 0.5792], ["N", 0.9992, 0.8388, 0.5801], ["N", 0.0011, 0.3317, 0.582], ["Ga", 0.1672, 0.6657, 0.5387], ["Ga", 0.334, 0.0002, 0.5373], ["Ga", 0.1677, 0.1677, 0.5378], ["Ga", 0.3328, 0.4994, 0.538], ["Ga", 0.5005, 0.834, 0.5392], ["Ga", 0.5004, 0.3328, 0.5381], ["Ga", 0.6674, 0.6683, 0.5387], ["Ga", 0.8327, 0.9997, 0.5383], ["Ga", 0.6658, 0.1666, 0.5387], ["Ga", 0.8336, 0.5001, 0.5384], ["Ga", 0.9994, 0.8343, 0.5385], ["Ga", 0.0003, 0.3328, 0.5393], ["N", 0.0, 0.5, 0.5249], ["N", 0.1667, 0.8333, 0.5249], ["N", 0.0, 0.0, 0.5249], ["N", 0.1667, 0.3333, 0.5249], ["N", 0.3333, 0.6667, 0.5249], ["N", 0.3333, 0.1667, 0.5249], ["N", 0.5, 0.5, 0.5249], ["N", 0.6667, 0.8333, 0.5249], ["N", 0.5, 0.0, 0.5249], ["N", 0.6667, 0.3333, 0.5249], ["N", 0.8333, 0.6667, 0.5249], ["N", 0.8333, 0.1667, 0.5249], ["Ga", 0.0, 0.5, 0.4835], ["Ga", 0.1667, 0.8333, 0.4835], ["Ga", 0.0, 0.0, 0.4835], ["Ga", 0.1667, 0.3333, 0.4835], ["Ga", 0.3333, 0.6667, 0.4835], ["Ga", 0.3333, 0.1667, 0.4835], ["Ga", 0.5, 0.5, 0.4835], ["Ga", 0.6667, 0.8333, 0.4835], ["Ga", 0.5, 0.0, 0.4835], ["Ga", 0.6667, 0.3333, 0.4835], ["Ga", 0.8333, 0.6667, 0.4835], ["Ga", 0.8333, 0.1667, 0.4835], ["N", 0.1667, 0.6667, 0.47], ["N", 0.3333, 1.0, 0.47], ["N", 0.1667, 0.1667, 0.47], ["N", 0.3333, 0.5, 0.47], ["N", 0.5, 0.8333, 0.47], ["N", 0.5, 0.3333, 0.47], ["N", 0.6667, 0.6667, 0.47], ["N", 0.8333, 1.0, 0.47], ["N", 0.6667, 0.1667, 0.47], ["N", 0.8333, 0.5, 0.47], ["N", 0.0, 0.8333, 0.47], ["N", 1.0, 0.3333, 0.47], ["Ga", 0.1667, 0.6667, 0.4286], ["Ga", 0.3333, 1.0, 0.4286], ["Ga", 0.1667, 0.1667, 0.4286], ["Ga", 0.3333, 0.5, 0.4286], ["Ga", 0.5, 0.8333, 0.4286], ["Ga", 0.5, 0.3333, 0.4286], ["Ga", 0.6667, 0.6667, 0.4286], ["Ga", 0.8333, 1.0, 0.4286], ["Ga", 0.6667, 0.1667, 0.4286], ["Ga", 0.8333, 0.5, 0.4286], ["Ga", 0.0, 0.8333, 0.4286], ["Ga", 1.0, 0.3333, 0.4286], ["N", 0.0, 0.5, 0.415], ["N", 0.1667, 0.8333, 0.415], ["N", 0.0, 0.0, 0.415], ["N", 0.1667, 0.3333, 0.415], ["N", 0.3333, 0.6667, 0.415], ["N", 0.3333, 0.1667, 0.415], ["N", 0.5, 0.5, 0.415], ["N", 0.6667, 0.8333, 0.415], ["N", 0.5, 0.0, 0.415], ["N", 0.6667, 0.3333, 0.415], ["N", 0.8333, 0.6667, 0.415], ["N", 0.8333, 0.1667, 0.415], ["Ga", 0.0, 0.5, 0.3736], ["Ga", 0.1667, 0.8333, 0.3736], ["Ga", 0.0, 0.0, 0.3736], ["Ga", 0.1667, 0.3333, 0.3736], ["Ga", 0.3333, 0.6667, 0.3736], ["Ga", 0.3333, 0.1667, 0.3736], ["Ga", 0.5, 0.5, 0.3736], ["Ga", 0.6667, 0.8333, 0.3736], ["Ga", 0.5, 0.0, 0.3736], ["Ga", 0.6667, 0.3333, 0.3736], ["Ga", 0.8333, 0.6667, 0.3736], ["Ga", 0.8333, 0.1667, 0.3736], ["N", 0.1667, 0.6667, 0.3601], ["N", 0.3333, 1.0, 0.3601], ["N", 0.1667, 0.1667, 0.3601], ["N", 0.3333, 0.5, 0.3601], ["N", 0.5, 0.8333, 0.3601], ["N", 0.5, 0.3333, 0.3601], ["N", 0.6667, 0.6667, 0.3601], ["N", 0.8333, 1.0, 0.3601], ["N", 0.6667, 0.1667, 0.3601], ["N", 0.8333, 0.5, 0.3601], ["N", 0.0, 0.8333, 0.3601], ["N", 1.0, 0.3333, 0.3601], ["H", 0.3333, 1.0, 0.3385], ["H", 0.1667, 0.1667, 0.3385], ["H", 0.3333, 0.5, 0.3385], ["H", 0.5, 0.8333, 0.3385], ["H", 0.6667, 0.6667, 0.3385], ["H", 0.6667, 0.1667, 0.3385], ["H", 0.8333, 0.5, 0.3385], ["H", 0.0, 0.8333, 0.3385], ["H", 1.0, 0.3333, 0.3385], ["Ga", 0.0042, 0.5035, 0.0024], ["Ga", 0.1735, 0.8342, 0.9994], ["Ga", 0.0021, 0.996, 0.9998], ["Ga", 0.1595, 0.3298, 0.9988], ["Ga", 0.3337, 0.6634, 0.9982], ["Ga", 0.3305, 0.1647, 0.9998], ["Ga", 0.4976, 0.4941, 0.0003], ["Ga", 0.665, 0.8277, 0.9986], ["Ga", 0.5008, 0.9985, 0.0011], ["Ga", 0.6687, 0.3321, 0.999], ["Ga", 0.8346, 0.6644, 0.0033], ["Ga", 0.8334, 0.1658, 0.0068], ["N", 0.1729, 0.669, 0.0143], ["N", 0.3358, 0.0027, 0.0142], ["N", 0.1618, 0.1657, 0.0133], ["N", 0.3292, 0.4931, 0.0127], ["N", 0.5019, 0.8298, 0.0129], ["N", 0.501, 0.3284, 0.0133], ["N", 0.6635, 0.6625, 0.0139], ["N", 0.8325, 0.9965, 0.0127], ["N", 0.6674, 0.1666, 0.0143], ["N", 0.8339, 0.4976, 0.014], ["N", 0.0052, 0.8323, 0.0141], ["N", 0.998, 0.333, 0.0152], ["Ga", 0.1688, 0.6683, 0.055], ["Ga", 0.3332, 0.0005, 0.0549], ["Ga", 0.1662, 0.167, 0.0546], ["Ga", 0.3326, 0.4992, 0.0542], ["Ga", 0.5, 0.8322, 0.0544], ["Ga", 0.4999, 0.3323, 0.0546], ["Ga", 0.6654, 0.6659, 0.0551], ["Ga", 0.8331, 0.9977, 0.0552], ["Ga", 0.6653, 0.1669, 0.0557], ["Ga", 0.8332, 0.4991, 0.0553], ["Ga", 0.0021, 0.8337, 0.0551], ["Ga", 0.0015, 0.3345, 0.0562], ["N", 0.0, 0.5, 0.0685], ["N", 0.1667, 0.8333, 0.0685], ["N", 0.0, 0.0, 0.0685], ["N", 0.1667, 0.3333, 0.0685], ["N", 0.3333, 0.6667, 0.0685], ["N", 0.3333, 0.1667, 0.0685], ["N", 0.5, 0.5, 0.0685], ["N", 0.6667, 0.8333, 0.0685], ["N", 0.5, 0.0, 0.0685], ["N", 0.6667, 0.3333, 0.0685], ["N", 0.8333, 0.6667, 0.0685], ["N", 0.8333, 0.1667, 0.0685], ["Ga", 0.0, 0.5, 0.1098], ["Ga", 0.1667, 0.8333, 0.1098], ["Ga", 0.0, 0.0, 0.1098], ["Ga", 0.1667, 0.3333, 0.1098], ["Ga", 0.3333, 0.6667, 0.1098], ["Ga", 0.3333, 0.1667, 0.1098], ["Ga", 0.5, 0.5, 0.1098], ["Ga", 0.6667, 0.8333, 0.1098], ["Ga", 0.5, 0.0, 0.1098], ["Ga", 0.6667, 0.3333, 0.1098], ["Ga", 0.8333, 0.6667, 0.1098], ["Ga", 0.8333, 0.1667, 0.1098], ["N", 0.1667, 0.6667, 0.1234], ["N", 0.3333, 1.0, 0.1234], ["N", 0.1667, 0.1667, 0.1234], ["N", 0.3333, 0.5, 0.1234], ["N", 0.5, 0.8333, 0.1234], ["N", 0.5, 0.3333, 0.1234], ["N", 0.6667, 0.6667, 0.1234], ["N", 0.8333, 1.0, 0.1234], ["N", 0.6667, 0.1667, 0.1234], ["N", 0.8333, 0.5, 0.1234], ["N", 0.0, 0.8333, 0.1234], ["N", 1.0, 0.3333, 0.1234], ["Ga", 0.1667, 0.6667, 0.1648], ["Ga", 0.3333, 1.0, 0.1648], ["Ga", 0.1667, 0.1667, 0.1648], ["Ga", 0.3333, 0.5, 0.1648], ["Ga", 0.5, 0.8333, 0.1648], ["Ga", 0.5, 0.3333, 0.1648], ["Ga", 0.6667, 0.6667, 0.1648], ["Ga", 0.8333, 1.0, 0.1648], ["Ga", 0.6667, 0.1667, 0.1648], ["Ga", 0.8333, 0.5, 0.1648], ["Ga", 0.0, 0.8333, 0.1648], ["Ga", 1.0, 0.3333, 0.1648], ["N", 0.0, 0.5, 0.1783], ["N", 0.1667, 0.8333, 0.1783], ["N", 0.0, 0.0, 0.1783], ["N", 0.1667, 0.3333, 0.1783], ["N", 0.3333, 0.6667, 0.1783], ["N", 0.3333, 0.1667, 0.1783], ["N", 0.5, 0.5, 0.1783], ["N", 0.6667, 0.8333, 0.1783], ["N", 0.5, 0.0, 0.1783], ["N", 0.6667, 0.3333, 0.1783], ["N", 0.8333, 0.6667, 0.1783], ["N", 0.8333, 0.1667, 0.1783], ["Ga", 0.0, 0.5, 0.2197], ["Ga", 0.1667, 0.8333, 0.2197], ["Ga", 0.0, 0.0, 0.2197], ["Ga", 0.1667, 0.3333, 0.2197], ["Ga", 0.3333, 0.6667, 0.2197], ["Ga", 0.3333, 0.1667, 0.2197], ["Ga", 0.5, 0.5, 0.2197], ["Ga", 0.6667, 0.8333, 0.2197], ["Ga", 0.5, 0.0, 0.2197], ["Ga", 0.6667, 0.3333, 0.2197], ["Ga", 0.8333, 0.6667, 0.2197], ["Ga", 0.8333, 0.1667, 0.2197], ["N", 0.1667, 0.6667, 0.2332], ["N", 0.3333, 1.0, 0.2332], ["N", 0.1667, 0.1667, 0.2332], ["N", 0.3333, 0.5, 0.2332], ["N", 0.5, 0.8333, 0.2332], ["N", 0.5, 0.3333, 0.2332], ["N", 0.6667, 0.6667, 0.2332], ["N", 0.8333, 1.0, 0.2332], ["N", 0.6667, 0.1667, 0.2332], ["N", 0.8333, 0.5, 0.2332], ["N", 0.0, 0.8333, 0.2332], ["N", 1.0, 0.3333, 0.2332], ["H", 0.3333, 1.0, 0.2548], ["H", 0.1667, 0.1667, 0.2548], ["H", 0.3333, 0.5, 0.2548], ["H", 0.5, 0.8333, 0.2548], ["H", 0.6667, 0.6667, 0.2548], ["H", 0.6667, 0.1667, 0.2548], ["H", 0.8333, 0.5, 0.2548], ["H", 0.0, 0.8333, 0.2548], ["H", 1.0, 0.3333, 0.2548], ["O", 0.1291, 0.044, 0.7896], ["Ti", 0.519, 0.4722, 0.7007], ["Ti", 0.4988, 0.7199, 0.7949], ["O", 0.452, 0.868, 0.8576], ["Ti", 0.0601, 0.1986, 0.6581], ["O", 0.5703, 0.6443, 0.7207], ["O", 0.7789, 0.2458, 0.7053], ["O", 0.6668, 0.304, 0.8497], ["O", 0.6018, 0.6562, 0.8074], ["O", 0.2789, 0.9804, 0.6722], ["O", 0.2292, 0.3711, 0.6344], ["P", 0.0382, 0.4908, 0.6627], ["O", 0.1661, 0.4892, 0.9227], ["O", 0.8792, 0.5734, 0.9136], ["Ti", 0.652, 0.6224, 0.8436], ["P", 0.2736, 0.1439, 0.9302], ["P", 0.9179, 0.7431, 0.7311], ["O", 0.2241, 0.3742, 0.7357], ["O", 0.3992, 0.5149, 0.6752], ["O", 0.3692, 0.6592, 0.8265], ["O", 0.6682, 0.5084, 0.6815], ["O", 0.8354, 0.6792, 0.9644], ["O", 0.4898, 0.4887, 0.6296], ["O", 0.2722, 0.1515, 0.9632], ["O", 0.3334, 0.3367, 0.7827], ["P", 0.8377, 0.8087, 0.9521], ["O", 0.8663, 0.064, 0.6714], ["O", 0.5181, 0.0065, 0.9632], ["O", 0.404, 0.2927, 0.6939], ["O", 0.6039, 0.7977, 0.7618], ["O", 0.8965, 0.3204, 0.8649], ["O", 0.0273, 0.4325, 0.7335], ["O", 0.0651, 0.6906, 0.8375], ["P", 0.9966, 0.7688, 0.845], ["O", 0.7934, 0.7466, 0.7488], ["O", 0.3133, 0.1538, 0.8291], ["O", 0.7262, 0.6191, 0.8807], ["O", 0.5347, 0.4368, 0.8414], ["O", 0.3088, 0.1192, 0.6292], ["O", 0.9139, 0.4899, 0.6809], ["P", 0.7352, 0.0104, 0.6512], ["O", 0.9842, 0.7789, 0.8795], ["O", 0.0869, 0.3119, 0.962], ["P", 0.4235, 0.7089, 0.8563], ["P", 0.4748, 0.0434, 0.7361], ["O", 0.3786, 0.0933, 0.9228], ["O", 0.6767, 0.3581, 0.6317], ["O", 0.099, 0.3402, 0.7754], ["Ti", 0.2808, 0.1121, 0.698], ["O", 0.6823, 0.0829, 0.8558], ["O", 0.5839, 0.9133, 0.8126], ["O", 0.7629, 0.1292, 0.6308], ["Ti", 0.7496, 0.0704, 0.7075], ["O", 0.6966, 0.8768, 0.6346], ["O", 0.8491, 0.7226, 0.8335], ["O", 0.9714, 0.493, 0.6329], ["P", 0.4899, 0.4412, 0.9305], ["O", 0.3647, 0.6481, 0.9611], ["O", 0.5997, 0.0201, 0.7343], ["O", 0.3876, 0.8115, 0.9178], ["O", 0.497, 0.4517, 0.9628], ["P", 0.3044, 0.9848, 0.6407], ["O", 0.7037, 0.8116, 0.9598], ["P", 0.2696, 0.4107, 0.7698], ["Ti", 0.7828, 0.5057, 0.6525], ["O", 0.9553, 0.1772, 0.732], ["O", 0.2203, 0.8507, 0.9621], ["O", 0.6303, 0.9912, 0.6749], ["O", 0.3498, 0.3078, 0.9214], ["O", 0.7469, 0.3479, 0.7535], ["O", 0.0511, 0.5215, 0.965], ["O", 0.7035, 0.3339, 0.9612], ["Ti", 0.1937, 0.9492, 0.7625], ["O", 0.7464, 0.9037, 0.7189], ["O", 0.4962, 0.0781, 0.8261], ["O", 0.8329, 0.6554, 0.6317], ["O", 0.1757, 0.6089, 0.6691], ["O", 0.5563, 0.3993, 0.7407], ["O", 0.6846, 0.2315, 0.8979], ["P", 0.8561, 0.6805, 0.8984], ["O", 0.3427, 0.5686, 0.7733], ["O", 0.254, 0.9301, 0.801], ["O", 0.1781, 0.8517, 0.6289], ["O", 0.4418, 0.9889, 0.6319], ["P", 0.0616, 0.3181, 0.7422], ["O", 0.139, 0.0692, 0.916], ["Ti", 0.3524, 0.6344, 0.923], ["O", 0.5689, 0.7201, 0.8596], ["P", 0.5533, 0.988, 0.8362], ["O", 0.0213, 0.3446, 0.6672], ["O", 0.3741, 0.6356, 0.6312], ["O", 0.4561, 0.1031, 0.7093], ["P", 0.0526, 0.4118, 0.9448], ["O", 0.503, 0.1569, 0.7606], ["P", 0.2007, 0.0198, 0.815], ["Ti", 0.5155, 0.2735, 0.8274], ["O", 0.3303, 0.6257, 0.8798], ["O", 0.5946, 0.3497, 0.7923], ["O", 0.8474, 0.7905, 0.9193], ["P", 0.6746, 0.7729, 0.7367], ["O", 0.0172, 0.1086, 0.6253], ["O", 0.8663, 0.5868, 0.728], ["O", 0.9578, 0.827, 0.7053], ["O", 0.0317, 0.7909, 0.7548], ["P", 0.6007, 0.323, 0.7606], ["Ti", 0.8627, 0.4191, 0.7209], ["P", 0.7451, 0.2445, 0.8672], ["O", 0.3436, 0.9176, 0.7481], ["P", 0.3741, 0.507, 0.6437], ["O", 0.2195, 0.0679, 0.7344], ["Ti", 0.3714, 0.9354, 0.9399], ["Ti", 0.7544, 0.3735, 0.9257], ["O", 0.1444, 0.1449, 0.6815], ["O", 0.6081, 0.4224, 0.9195], ["O", 0.9637, 0.945, 0.9618], ["O", 0.9094, 0.3351, 0.9309], ["O", 0.089, 0.935, 0.839], ["O", 0.4828, 0.5645, 0.9181]]}, "structure_after_r2scan": {"lattice_angstrom": [[9.567, 5.524, 0.0], [-9.567, 5.524, 0.0], [0.0, 0.0, 47.288]], "sites_fractional": [["Ga", 0.9991, 0.5, 0.5939], ["Ga", 0.166, 0.8343, 0.5909], ["Ga", 0.0042, 0.0109, 0.5928], ["Ga", 0.1716, 0.3319, 0.5942], ["Ga", 0.3378, 0.6642, 0.594], ["Ga", 0.3353, 0.1655, 0.5912], ["Ga", 0.5017, 0.4997, 0.5909], ["Ga", 0.6696, 0.8387, 0.5953], ["Ga", 0.4949, 0.0011, 0.5938], ["Ga", 0.6683, 0.3354, 0.5933], ["Ga", 0.8343, 0.6685, 0.5935], ["Ga", 0.8288, 0.1628, 0.5937], ["N", 0.169, 0.665, 0.581], ["N", 0.333, 0.999, 0.5773], ["N", 0.1732, 0.1714, 0.5784], ["N", 0.3328, 0.4985, 0.5785], ["N", 0.5015, 0.8357, 0.5814], ["N", 0.5021, 0.3332, 0.5791], ["N", 0.6679, 0.6719, 0.5806], ["N", 0.8321, 0.0001, 0.5793], ["N", 0.6638, 0.1666, 0.5799], ["N", 0.8362, 0.5024, 0.5792], ["N", 0.9988, 0.8386, 0.5802], ["N", 0.0008, 0.3315, 0.5821], ["Ga", 0.1673, 0.6659, 0.5389], ["Ga", 0.334, 0.0002, 0.5374], ["Ga", 0.1677, 0.1678, 0.5379], ["Ga", 0.3326, 0.4994, 0.5381], ["Ga", 0.5006, 0.834, 0.5394], ["Ga", 0.5004, 0.333, 0.5381], ["Ga", 0.6674, 0.6685, 0.5389], ["Ga", 0.8327, 0.9997, 0.5385], ["Ga", 0.6657, 0.1666, 0.5388], ["Ga", 0.8336, 0.5002, 0.5385], ["Ga", 0.9993, 0.8343, 0.5387], ["Ga", 0.0003, 0.3328, 0.5394], ["N", 0.0, 0.5, 0.5249], ["N", 0.1667, 0.8333, 0.5249], ["N", 0.0, 0.0, 0.5249], ["N", 0.1667, 0.3333, 0.5249], ["N", 0.3333, 0.6667, 0.5249], ["N", 0.3333, 0.1667, 0.5249], ["N", 0.5, 0.5, 0.5249], ["N", 0.6667, 0.8333, 0.5249], ["N", 0.5, 0.0, 0.5249], ["N", 0.6667, 0.3333, 0.5249], ["N", 0.8333, 0.6667, 0.5249], ["N", 0.8333, 0.1667, 0.5249], ["Ga", 0.0, 0.5, 0.4835], ["Ga", 0.1667, 0.8333, 0.4835], ["Ga", 0.0, 0.0, 0.4835], ["Ga", 0.1667, 0.3333, 0.4835], ["Ga", 0.3333, 0.6667, 0.4835], ["Ga", 0.3333, 0.1667, 0.4835], ["Ga", 0.5, 0.5, 0.4835], ["Ga", 0.6667, 0.8333, 0.4835], ["Ga", 0.5, 0.0, 0.4835], ["Ga", 0.6667, 0.3333, 0.4835], ["Ga", 0.8333, 0.6667, 0.4835], ["Ga", 0.8333, 0.1667, 0.4835], ["N", 0.1667, 0.6667, 0.47], ["N", 0.3333, 1.0, 0.47], ["N", 0.1667, 0.1667, 0.47], ["N", 0.3333, 0.5, 0.47], ["N", 0.5, 0.8333, 0.47], ["N", 0.5, 0.3333, 0.47], ["N", 0.6667, 0.6667, 0.47], ["N", 0.8333, 1.0, 0.47], ["N", 0.6667, 0.1667, 0.47], ["N", 0.8333, 0.5, 0.47], ["N", 0.0, 0.8333, 0.47], ["N", 1.0, 0.3333, 0.47], ["Ga", 0.1667, 0.6667, 0.4286], ["Ga", 0.3333, 1.0, 0.4286], ["Ga", 0.1667, 0.1667, 0.4286], ["Ga", 0.3333, 0.5, 0.4286], ["Ga", 0.5, 0.8333, 0.4286], ["Ga", 0.5, 0.3333, 0.4286], ["Ga", 0.6667, 0.6667, 0.4286], ["Ga", 0.8333, 1.0, 0.4286], ["Ga", 0.6667, 0.1667, 0.4286], ["Ga", 0.8333, 0.5, 0.4286], ["Ga", 0.0, 0.8333, 0.4286], ["Ga", 1.0, 0.3333, 0.4286], ["N", 0.0, 0.5, 0.415], ["N", 0.1667, 0.8333, 0.415], ["N", 0.0, 0.0, 0.415], ["N", 0.1667, 0.3333, 0.415], ["N", 0.3333, 0.6667, 0.415], ["N", 0.3333, 0.1667, 0.415], ["N", 0.5, 0.5, 0.415], ["N", 0.6667, 0.8333, 0.415], ["N", 0.5, 0.0, 0.415], ["N", 0.6667, 0.3333, 0.415], ["N", 0.8333, 0.6667, 0.415], ["N", 0.8333, 0.1667, 0.415], ["Ga", 0.0, 0.5, 0.3736], ["Ga", 0.1667, 0.8333, 0.3736], ["Ga", 0.0, 0.0, 0.3736], ["Ga", 0.1667, 0.3333, 0.3736], ["Ga", 0.3333, 0.6667, 0.3736], ["Ga", 0.3333, 0.1667, 0.3736], ["Ga", 0.5, 0.5, 0.3736], ["Ga", 0.6667, 0.8333, 0.3736], ["Ga", 0.5, 0.0, 0.3736], ["Ga", 0.6667, 0.3333, 0.3736], ["Ga", 0.8333, 0.6667, 0.3736], ["Ga", 0.8333, 0.1667, 0.3736], ["N", 0.1667, 0.6667, 0.3601], ["N", 0.3333, 1.0, 0.3601], ["N", 0.1667, 0.1667, 0.3601], ["N", 0.3333, 0.5, 0.3601], ["N", 0.5, 0.8333, 0.3601], ["N", 0.5, 0.3333, 0.3601], ["N", 0.6667, 0.6667, 0.3601], ["N", 0.8333, 1.0, 0.3601], ["N", 0.6667, 0.1667, 0.3601], ["N", 0.8333, 0.5, 0.3601], ["N", 0.0, 0.8333, 0.3601], ["N", 1.0, 0.3333, 0.3601], ["H", 0.3333, 1.0, 0.3385], ["H", 0.1667, 0.1667, 0.3385], ["H", 0.3333, 0.5, 0.3385], ["H", 0.5, 0.8333, 0.3385], ["H", 0.6667, 0.6667, 0.3385], ["H", 0.6667, 0.1667, 0.3385], ["H", 0.8333, 0.5, 0.3385], ["H", 0.0, 0.8333, 0.3385], ["H", 1.0, 0.3333, 0.3385], ["Ga", 0.0032, 0.5041, 0.0022], ["Ga", 0.1726, 0.8344, 0.9989], ["Ga", 0.001, 0.9962, 0.9998], ["Ga", 0.1587, 0.3313, 0.9983], ["Ga", 0.3329, 0.6637, 0.9982], ["Ga", 0.3299, 0.1652, 0.9996], ["Ga", 0.4963, 0.4946, 0.0001], ["Ga", 0.6644, 0.828, 0.9985], ["Ga", 0.4996, 1.0, 0.0006], ["Ga", 0.668, 0.333, 0.9989], ["Ga", 0.8336, 0.6649, 0.0029], ["Ga", 0.8329, 0.1665, 0.0064], ["N", 0.1722, 0.6695, 0.0142], ["N", 0.3344, 0.0029, 0.0141], ["N", 0.1613, 0.1667, 0.0128], ["N", 0.3284, 0.4936, 0.0127], ["N", 0.5016, 0.8315, 0.0126], ["N", 0.5001, 0.3292, 0.0132], ["N", 0.6625, 0.6628, 0.0139], ["N", 0.8319, 0.9971, 0.0128], ["N", 0.6669, 0.1672, 0.0141], ["N", 0.8334, 0.4987, 0.014], ["N", 0.0045, 0.8327, 0.014], ["N", 0.9976, 0.3338, 0.0151], ["Ga", 0.1687, 0.6685, 0.0548], ["Ga", 0.3329, 0.0004, 0.0547], ["Ga", 0.1661, 0.1673, 0.0543], ["Ga", 0.3324, 0.4992, 0.0542], ["Ga", 0.4999, 0.8325, 0.0541], ["Ga", 0.4998, 0.3324, 0.0544], ["Ga", 0.6652, 0.6659, 0.055], ["Ga", 0.833, 0.9979, 0.0551], ["Ga", 0.6651, 0.1669, 0.0555], ["Ga", 0.8331, 0.4994, 0.0552], ["Ga", 0.002, 0.8336, 0.0549], ["Ga", 0.0015, 0.3347, 0.056], ["N", 0.0, 0.5, 0.0685], ["N", 0.1667, 0.8333, 0.0685], ["N", 0.0, 0.0, 0.0685], ["N", 0.1667, 0.3333, 0.0685], ["N", 0.3333, 0.6667, 0.0685], ["N", 0.3333, 0.1667, 0.0685], ["N", 0.5, 0.5, 0.0685], ["N", 0.6667, 0.8333, 0.0685], ["N", 0.5, 0.0, 0.0685], ["N", 0.6667, 0.3333, 0.0685], ["N", 0.8333, 0.6667, 0.0685], ["N", 0.8333, 0.1667, 0.0685], ["Ga", 0.0, 0.5, 0.1098], ["Ga", 0.1667, 0.8333, 0.1098], ["Ga", 0.0, 0.0, 0.1098], ["Ga", 0.1667, 0.3333, 0.1098], ["Ga", 0.3333, 0.6667, 0.1098], ["Ga", 0.3333, 0.1667, 0.1098], ["Ga", 0.5, 0.5, 0.1098], ["Ga", 0.6667, 0.8333, 0.1098], ["Ga", 0.5, 0.0, 0.1098], ["Ga", 0.6667, 0.3333, 0.1098], ["Ga", 0.8333, 0.6667, 0.1098], ["Ga", 0.8333, 0.1667, 0.1098], ["N", 0.1667, 0.6667, 0.1234], ["N", 0.3333, 1.0, 0.1234], ["N", 0.1667, 0.1667, 0.1234], ["N", 0.3333, 0.5, 0.1234], ["N", 0.5, 0.8333, 0.1234], ["N", 0.5, 0.3333, 0.1234], ["N", 0.6667, 0.6667, 0.1234], ["N", 0.8333, 1.0, 0.1234], ["N", 0.6667, 0.1667, 0.1234], ["N", 0.8333, 0.5, 0.1234], ["N", 0.0, 0.8333, 0.1234], ["N", 1.0, 0.3333, 0.1234], ["Ga", 0.1667, 0.6667, 0.1648], ["Ga", 0.3333, 1.0, 0.1648], ["Ga", 0.1667, 0.1667, 0.1648], ["Ga", 0.3333, 0.5, 0.1648], ["Ga", 0.5, 0.8333, 0.1648], ["Ga", 0.5, 0.3333, 0.1648], ["Ga", 0.6667, 0.6667, 0.1648], ["Ga", 0.8333, 1.0, 0.1648], ["Ga", 0.6667, 0.1667, 0.1648], ["Ga", 0.8333, 0.5, 0.1648], ["Ga", 0.0, 0.8333, 0.1648], ["Ga", 1.0, 0.3333, 0.1648], ["N", 0.0, 0.5, 0.1783], ["N", 0.1667, 0.8333, 0.1783], ["N", 0.0, 0.0, 0.1783], ["N", 0.1667, 0.3333, 0.1783], ["N", 0.3333, 0.6667, 0.1783], ["N", 0.3333, 0.1667, 0.1783], ["N", 0.5, 0.5, 0.1783], ["N", 0.6667, 0.8333, 0.1783], ["N", 0.5, 0.0, 0.1783], ["N", 0.6667, 0.3333, 0.1783], ["N", 0.8333, 0.6667, 0.1783], ["N", 0.8333, 0.1667, 0.1783], ["Ga", 0.0, 0.5, 0.2197], ["Ga", 0.1667, 0.8333, 0.2197], ["Ga", 0.0, 0.0, 0.2197], ["Ga", 0.1667, 0.3333, 0.2197], ["Ga", 0.3333, 0.6667, 0.2197], ["Ga", 0.3333, 0.1667, 0.2197], ["Ga", 0.5, 0.5, 0.2197], ["Ga", 0.6667, 0.8333, 0.2197], ["Ga", 0.5, 0.0, 0.2197], ["Ga", 0.6667, 0.3333, 0.2197], ["Ga", 0.8333, 0.6667, 0.2197], ["Ga", 0.8333, 0.1667, 0.2197], ["N", 0.1667, 0.6667, 0.2332], ["N", 0.3333, 1.0, 0.2332], ["N", 0.1667, 0.1667, 0.2332], ["N", 0.3333, 0.5, 0.2332], ["N", 0.5, 0.8333, 0.2332], ["N", 0.5, 0.3333, 0.2332], ["N", 0.6667, 0.6667, 0.2332], ["N", 0.8333, 1.0, 0.2332], ["N", 0.6667, 0.1667, 0.2332], ["N", 0.8333, 0.5, 0.2332], ["N", 0.0, 0.8333, 0.2332], ["N", 1.0, 0.3333, 0.2332], ["H", 0.3333, 1.0, 0.2548], ["H", 0.1667, 0.1667, 0.2548], ["H", 0.3333, 0.5, 0.2548], ["H", 0.5, 0.8333, 0.2548], ["H", 0.6667, 0.6667, 0.2548], ["H", 0.6667, 0.1667, 0.2548], ["H", 0.8333, 0.5, 0.2548], ["H", 0.0, 0.8333, 0.2548], ["H", 1.0, 0.3333, 0.2548], ["O", 0.1305, 0.0464, 0.791], ["Ti", 0.518, 0.4724, 0.7013], ["Ti", 0.4942, 0.7259, 0.7947], ["O", 0.4549, 0.8804, 0.8578], ["Ti", 0.0595, 0.1996, 0.6585], ["O", 0.5747, 0.6485, 0.7201], ["O", 0.7767, 0.2528, 0.7053], ["O", 0.6756, 0.3156, 0.8491], ["O", 0.5944, 0.6599, 0.8076], ["O", 0.2814, 0.9852, 0.6724], ["O", 0.2274, 0.3715, 0.6344], ["P", 0.037, 0.4926, 0.6628], ["O", 0.1619, 0.4945, 0.9221], ["O", 0.8763, 0.5765, 0.9139], ["Ti", 0.6483, 0.6313, 0.8438], ["P", 0.266, 0.1441, 0.9297], ["P", 0.9204, 0.7507, 0.7316], ["O", 0.2223, 0.3813, 0.7354], ["O", 0.3964, 0.5123, 0.6753], ["O", 0.366, 0.6713, 0.8265], ["O", 0.6635, 0.5023, 0.6816], ["O", 0.8311, 0.6793, 0.9641], ["O", 0.4883, 0.4886, 0.6296], ["O", 0.2765, 0.1503, 0.9626], ["O", 0.3286, 0.339, 0.7821], ["P", 0.835, 0.8099, 0.952], ["O", 0.8664, 0.0658, 0.6718], ["O", 0.512, 0.0164, 0.9628], ["O", 0.4001, 0.2917, 0.6958], ["O", 0.6011, 0.7993, 0.7615], ["O", 0.9012, 0.3284, 0.8661], ["O", 0.027, 0.4404, 0.7329], ["O", 0.044, 0.6914, 0.8345], ["P", 0.9896, 0.7782, 0.8448], ["O", 0.7958, 0.7551, 0.749], ["O", 0.3169, 0.1627, 0.8299], ["O", 0.7228, 0.622, 0.8809], ["O", 0.5363, 0.4443, 0.842], ["O", 0.3167, 0.1271, 0.6295], ["O", 0.914, 0.4941, 0.6808], ["P", 0.7357, 0.014, 0.6519], ["O", 0.982, 0.7793, 0.8795], ["O", 0.0873, 0.3171, 0.9615], ["P", 0.4203, 0.7192, 0.8564], ["P", 0.4758, 0.0483, 0.7378], ["O", 0.3634, 0.0875, 0.92], ["O", 0.6752, 0.3568, 0.6315], ["O", 0.0949, 0.345, 0.7749], ["Ti", 0.2782, 0.1108, 0.6993], ["O", 0.688, 0.0929, 0.8552], ["O", 0.586, 0.9213, 0.8127], ["O", 0.7653, 0.1325, 0.6311], ["Ti", 0.7499, 0.0773, 0.7083], ["O", 0.6949, 0.8801, 0.635], ["O", 0.8446, 0.7483, 0.8346], ["O", 0.9694, 0.4921, 0.6329], ["P", 0.4841, 0.4421, 0.9303], ["O", 0.3601, 0.6477, 0.961], ["O", 0.6035, 0.0294, 0.7357], ["O", 0.3926, 0.8185, 0.9182], ["O", 0.4892, 0.4536, 0.9626], ["P", 0.3059, 0.9898, 0.6409], ["O", 0.7013, 0.8137, 0.9596], ["P", 0.2661, 0.4152, 0.7698], ["Ti", 0.7798, 0.5037, 0.6525], ["O", 0.9542, 0.1847, 0.7312], ["O", 0.215, 0.8483, 0.9615], ["O", 0.6315, 0.9978, 0.6753], ["O", 0.3448, 0.3083, 0.9211], ["O", 0.7495, 0.3553, 0.7542], ["O", 0.0452, 0.5225, 0.9647], ["O", 0.7015, 0.3363, 0.9612], ["Ti", 0.1934, 0.9494, 0.7643], ["O", 0.7446, 0.9079, 0.7188], ["O", 0.5018, 0.0893, 0.8258], ["O", 0.8293, 0.6534, 0.6318], ["O", 0.1744, 0.6118, 0.6686], ["O", 0.5598, 0.4063, 0.7408], ["O", 0.683, 0.2375, 0.8974], ["P", 0.8528, 0.6827, 0.8983], ["O", 0.3384, 0.5728, 0.7737], ["O", 0.2581, 0.936, 0.8031], ["O", 0.1759, 0.86, 0.629], ["O", 0.4395, 0.987, 0.6318], ["P", 0.0602, 0.3256, 0.7417], ["O", 0.1274, 0.076, 0.9171], ["Ti", 0.3494, 0.6383, 0.9228], ["O", 0.5635, 0.7256, 0.8602], ["P", 0.5573, 0.998, 0.836], ["O", 0.0203, 0.3468, 0.6677], ["O", 0.373, 0.6353, 0.6313], ["O", 0.4512, 0.0998, 0.7105], ["P", 0.0494, 0.4148, 0.9444], ["O", 0.5049, 0.1658, 0.7614], ["P", 0.2046, 0.0265, 0.8165], ["Ti", 0.5194, 0.2826, 0.8278], ["O", 0.3235, 0.6363, 0.8795], ["O", 0.5964, 0.3614, 0.7927], ["O", 0.8448, 0.7934, 0.9192], ["P", 0.675, 0.7773, 0.7367], ["O", 0.0187, 0.1096, 0.6255], ["O", 0.8644, 0.5941, 0.7272], ["O", 0.9651, 0.8384, 0.7063], ["O", 0.0313, 0.7912, 0.7557], ["P", 0.6036, 0.3314, 0.7612], ["Ti", 0.8611, 0.4257, 0.7209], ["P", 0.7496, 0.2536, 0.8671], ["O", 0.3486, 0.9226, 0.7509], ["P", 0.3726, 0.5065, 0.6438], ["O", 0.217, 0.065, 0.7358], ["Ti", 0.3661, 0.9385, 0.9394], ["Ti", 0.7517, 0.3768, 0.9255], ["O", 0.144, 0.1455, 0.6817], ["O", 0.6037, 0.4249, 0.9197], ["O", 0.9615, 0.945, 0.9619], ["O", 0.9064, 0.3356, 0.9306], ["O", 0.0938, 0.9441, 0.8409], ["O", 0.4759, 0.5643, 0.9174]]}, "definitions": "The barrier for holes is the channel's valence edge less the insulator's, and that for electrons is the insulator's conduction edge less the channel's. By our own rule, the glass's valence edge passes over one filled level for every 20 anions, which in oxides usually puts it 0.2 to 0.7 eV under the highest, and with nitrogen can put it further. Its conduction edge passes over up to as many empty levels that are spread over fewer than ten atoms.", "run_times": ["r²SCAN and HSE06 on the channel's crystal (4 atoms): 11 s on 16 vCPUs (Intel Xeon).", "melt, quench and vibrations of the glass with PET-MAD, 6 runs (109 atoms): 1,399 to 1,584 s each on 4 vCPUs (AMD EPYC, Intel Xeon).", "r²SCAN relaxation of the glass in the DFT code, 6 runs (109 atoms): 301 to 1,093 s each on 16 vCPUs (AMD EPYC, Intel Xeon).", "levels of the glass in the DFT code, once with HSE06 and twice with dielectric-dependent PBE0, 6 runs (109 atoms): 375 to 1,435 s each on 16 vCPUs (AMD EPYC, Intel Xeon).", "melt and quench of the insulator on the channel with PET-MAD, 10 runs (286 atoms): 1,087 to 2,784 s each on 16 vCPUs (AMD EPYC, Intel Xeon).", "r²SCAN relaxation of the stack in the DFT code, 10 runs (376 atoms): 444 to 765 s each on 16 vCPUs (AMD EPYC, Intel Xeon)."]}